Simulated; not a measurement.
{"material": "amorphous SiO₂ on InSb", "family": "amorphous insulators on silicon, germanium and other cubic channels", "design": {"channel": "InSb", "host": "Si", "guest": null, "share": 0.1, "nitrogen": 0}, "what": "one periodic stack of amorphous SiO₂ and InSb(001), with two interfaces", "formula": "In48O146Sb40Si67", "method": "A stack is periodic, with two abrupt interfaces on InSb(001), and has no native oxide, interlayer, hydrogen or fixed charge. Both of the channel's faces end in In. The insulator has just enough extra anions to take the electrons of the faces' cut bonds. The insulator was melted and quenched between the faces by the learned potential PET-MAD, with every mass set to 25 u, under restraints that keep the channel whole, its back bonds free of anions, the anions apart and the film unpolarised. Then r²SCAN relaxed it for up to about eight steps at one k-point, with the channel's inner planes held, and lined up the two sides by the potentials at their atoms. The insulator's edges are medians over 6 cells of the glass alone, which PET-MAD quenched and r²SCAN relaxed. They are from PBE0 with 1/ε∞ of exact exchange, in one snapshot of PET-MAD's zero-point and 300 K vibrations. The channel's edges are HSE06's at r²SCAN's lattice, with the valence edge raised as spin–orbit coupling raises r²SCAN's. The code is our DFT code, but for the channel's lattice and spin–orbit shift and the glass's ε∞, which are VASP's.", "check_against_measurements": {"summary": "This method failed its check, against internal photoemission from one group on 12 channels and photoemission from seven groups on silicon. Between channels, a change in the insulator's conduction edge over the channel's valence edge was 0.68 eV off (root mean square), where 0.5 was allowed and predicting no change gives 0.70. A change of insulator was 0.69 eV off for electrons, against 0.64, and 0.87 for holes, against 0.92. Without silica, both were about twice as far off as predicting no change. Against internal photoemission, the conduction edges of insulators other than silica lay 0.5 eV too low on silicon, on average, and 0.5 eV too high on germanium. Barriers for holes were 0.7 eV too high on average, and Al₂O₃'s and HfO₂'s on silicon 0.9 to 2.3 eV too high. Nine of the alloy channels weren't compared, SiGe among them. The channel's gap, which the barrier for electrons subtracts, is unchecked, as are the density, the permittivity and the bonds.", "properties": {}}, "caveats": ["The potential feels no long-range field, and it sets where the ions near the interface end up, and so the interface's dipole. Melting eight pairs again in r²SCAN moved their mean barriers by up to 0.7 eV, and the standard errors leave that out.", "A stack has a gap if r²SCAN gives it over 0.3 eV at its one k-point. The others are averaged in, and the mean is unsound if they are the majority.", "By our own rule, a cell is partly crystallised if its cations' strongest Bragg peak is over half a perfect crystal's. Glassy ones have 0.15 to 0.4 of it, and some lie between.", "The hybrid's gaps of these glasses can miss those of real films by about 2 eV either way. Silica's is 9.9 eV against a measured 8.9 (Afanas'ev and Stesmans, 2000)."], "caution": "Some of these results are doubtful; see the notes after them.", "this_stack": {"electron_barrier_ev": 5.109, "hole_barrier_ev": 4.704, "r2scan_gap_at_one_k_point_ev": 0.204}, "mean_of_all_stacks": {"electron_barrier_ev": 4.826, "hole_barrier_ev": 4.987, "percent_with_a_gap": 70.0}, "partly_crystallised": false, "strongest_bragg_peak_of_the_cations": 0.133, "mean_atom_of_the_channel_faces": {"bonds_to_insulator_anions": 2.125, "bonds_to_insulator_cations": 0.125, "bonds_along_the_face": 0.125, "share_with_under_four_bonds": 0.062}, "largest_force_left_ev_angstrom": 0.065, "quench_ps": 13.8, "structure_from_learned_potential": {"lattice_angstrom": [[13.113, 0.0, 0.0], [0.0, 13.113, 0.0], [0.0, 0.0, 35.795]], "sites_fractional": [["In", 0.9803, 0.972, 0.4627], ["In", 0.3004, 0.2681, 0.4478], ["In", 0.0458, 0.5364, 0.4589], ["In", 0.1875, 0.7091, 0.4553], ["In", 0.5237, 0.9954, 0.4559], ["In", 0.7433, 0.24, 0.4561], ["In", 0.4618, 0.5284, 0.4654], ["In", 0.7898, 0.7806, 0.451], ["Sb", 0.1382, 0.3799, 0.4133], ["Sb", 0.4037, 0.1238, 0.4056], ["Sb", 0.1267, 0.8831, 0.4125], ["Sb", 0.3594, 0.6358, 0.4097], ["Sb", 0.618, 0.3931, 0.4205], ["Sb", 0.8919, 0.1313, 0.4133], ["Sb", 0.63, 0.8652, 0.405], ["Sb", 0.8906, 0.6232, 0.4105], ["In", 0.0092, 0.2575, 0.3674], ["In", 0.2559, 0.0064, 0.3672], ["In", 0.0062, 0.7563, 0.3662], ["In", 0.2502, 0.4998, 0.3648], ["In", 0.5157, 0.2663, 0.3658], ["In", 0.757, 0.0079, 0.3687], ["In", 0.4973, 0.7472, 0.3648], ["In", 0.751, 0.5012, 0.3693], ["Sb", 0.125, 0.125, 0.3205], ["Sb", 0.375, 0.375, 0.3205], ["Sb", 0.125, 0.625, 0.3205], ["Sb", 0.375, 0.875, 0.3205], ["Sb", 0.625, 0.125, 0.3205], ["Sb", 0.875, 0.375, 0.3205], ["Sb", 0.625, 0.625, 0.3205], ["Sb", 0.875, 0.875, 0.3205], ["In", 0.0, 0.0, 0.2747], ["In", 0.25, 0.25, 0.2747], ["In", 0.0, 0.5, 0.2747], ["In", 0.25, 0.75, 0.2747], ["In", 0.5, 0.0, 0.2747], ["In", 0.75, 0.25, 0.2747], ["In", 0.5, 0.5, 0.2747], ["In", 0.75, 0.75, 0.2747], ["Sb", 0.125, 0.375, 0.229], ["Sb", 0.375, 0.125, 0.229], ["Sb", 0.125, 0.875, 0.229], ["Sb", 0.375, 0.625, 0.229], ["Sb", 0.625, 0.375, 0.229], ["Sb", 0.875, 0.125, 0.229], ["Sb", 0.625, 0.875, 0.229], ["Sb", 0.875, 0.625, 0.229], ["In", 0.0, 0.25, 0.1832], ["In", 0.25, 0.0, 0.1832], ["In", 0.0, 0.75, 0.1832], ["In", 0.25, 0.5, 0.1832], ["In", 0.5, 0.25, 0.1832], ["In", 0.75, 0.0, 0.1832], ["In", 0.5, 0.75, 0.1832], ["In", 0.75, 0.5, 0.1832], ["Sb", 0.125, 0.125, 0.1374], ["Sb", 0.375, 0.375, 0.1374], ["Sb", 0.125, 0.625, 0.1374], ["Sb", 0.375, 0.875, 0.1374], ["Sb", 0.625, 0.125, 0.1374], ["Sb", 0.875, 0.375, 0.1374], ["Sb", 0.625, 0.625, 0.1374], ["Sb", 0.875, 0.875, 0.1374], ["In", 0.0059, 0.9954, 0.0909], ["In", 0.2394, 0.2609, 0.0923], ["In", 0.9958, 0.5047, 0.0931], ["In", 0.2479, 0.7536, 0.0897], ["In", 0.5115, 0.9888, 0.091], ["In", 0.7557, 0.2422, 0.0939], ["In", 0.4976, 0.5004, 0.0918], ["In", 0.7503, 0.7512, 0.0933], ["Sb", 0.1083, 0.3795, 0.0467], ["Sb", 0.3642, 0.1149, 0.0554], ["Sb", 0.1261, 0.8739, 0.0427], ["Sb", 0.3731, 0.622, 0.0437], ["Sb", 0.6299, 0.3704, 0.0516], ["Sb", 0.8545, 0.0963, 0.0496], ["Sb", 0.6449, 0.8684, 0.0414], ["Sb", 0.8824, 0.6387, 0.0467], ["In", 0.986, 0.2202, 0.0117], ["In", 0.2699, 0.9947, 0.0002], ["In", 0.005, 0.7433, 0.9914], ["In", 0.2183, 0.5221, 0.0009], ["In", 0.4993, 0.2304, 0.0168], ["In", 0.7989, 0.9498, 0.9865], ["In", 0.5353, 0.7138, 0.0022], ["In", 0.7539, 0.5043, 0.0096], ["O", 0.826, 0.4737, 0.7719], ["O", 0.4073, 0.3702, 0.8925], ["Si", 0.7683, 0.4282, 0.6886], ["O", 0.1491, 0.7471, 0.8163], ["Si", 0.9973, 0.9339, 0.8505], ["Si", 0.3535, 0.459, 0.716], ["O", 0.8906, 0.3597, 0.9014], ["O", 0.9965, 0.3944, 0.8385], ["O", 0.9452, 0.864, 0.8178], ["O", 0.7402, 0.3328, 0.579], ["O", 0.2949, 0.471, 0.5451], ["O", 0.685, 0.5401, 0.9224], ["O", 0.4183, 0.0568, 0.4914], ["Si", 0.1462, 0.127, 0.9507], ["O", 0.667, 0.0976, 0.4613], ["Si", 0.0534, 0.346, 0.8034], ["O", 0.5985, 0.7115, 0.5992], ["O", 0.2181, 0.7813, 0.5825], ["O", 0.5819, 0.9845, 0.7603], ["O", 0.1215, 0.8322, 0.9402], ["O", 0.9017, 0.6812, 0.5294], ["O", 0.6339, 0.0839, 0.5668], ["Si", 0.8356, 0.8668, 0.5774], ["Si", 0.9148, 0.3693, 0.9455], ["O", 0.4262, 0.7368, 0.8652], ["O", 0.9556, 0.5357, 0.8887], ["O", 0.6366, 0.8264, 0.7214], ["O", 0.8452, 0.0647, 0.9545], ["Si", 0.1973, 0.216, 0.5237], ["O", 0.6615, 0.3989, 0.7088], ["Si", 0.1638, 0.7974, 0.775], ["O", 0.7913, 0.7518, 0.6888], ["O", 0.8408, 0.2717, 0.7732], ["O", 0.2438, 0.727, 0.7527], ["O", 0.7136, 0.2242, 0.9439], ["Si", 0.5868, 0.5046, 0.9472], ["O", 0.5824, 0.5149, 0.5969], ["O", 0.1437, 0.2391, 0.9289], ["Si", 0.5137, 0.6555, 0.8547], ["O", 0.0495, 0.0418, 0.7652], ["O", 0.9466, 0.8121, 0.4766], ["Si", 0.0283, 0.9195, 0.9335], ["O", 0.1288, 0.5692, 0.8446], ["O", 0.5969, 0.3833, 0.9518], ["Si", 0.5542, 0.3383, 0.713], ["O", 0.5463, 0.236, 0.6873], ["Si", 0.0636, 0.6712, 0.8332], ["Si", 0.1964, 0.5034, 0.5698], ["Si", 0.1893, 0.7217, 0.5441], ["Si", 0.672, 0.0257, 0.7314], ["Si", 0.6961, 0.3095, 0.62], ["O", 0.3845, 0.9049, 0.9787], ["O", 0.5465, 0.6761, 0.8128], ["O", 0.0708, 0.0359, 0.9334], ["Si", 0.5096, 0.4152, 0.5949], ["Si", 0.2464, 0.3025, 0.7716], ["O", 0.3394, 0.7183, 0.6902], ["O", 0.8169, 0.6716, 0.888], ["O", 0.4349, 0.7617, 0.5649], ["Si", 0.7228, 0.0013, 0.4832], ["O", 0.0951, 0.7703, 0.5199], ["Si", 0.3326, 0.507, 0.6364], ["O", 0.4367, 0.0207, 0.5634], ["O", 0.9518, 0.6757, 0.9433], ["Si", 0.8142, 0.6472, 0.6658], ["O", 0.1017, 0.4267, 0.5701], ["O", 0.4641, 0.418, 0.703], ["Si", 0.6853, 0.9077, 0.8494], ["Si", 0.3853, 0.9803, 0.524], ["O", 0.4081, 0.6043, 0.637], ["O", 0.3033, 0.5406, 0.8865], ["O", 0.7576, 0.39, 0.6461], ["Si", 0.6622, 0.7008, 0.8009], ["Si", 0.9724, 0.76, 0.6285], ["O", 0.0317, 0.7433, 0.5886], ["O", 0.2918, 0.4781, 0.6775], ["O", 0.7273, 0.6936, 0.4921], ["O", 0.6967, 0.1974, 0.6403], ["O", 0.5397, 0.3157, 0.7573], ["O", 0.574, 0.3281, 0.6159], ["O", 0.3958, 0.1868, 0.8609], ["O", 0.0497, 0.8047, 0.7569], ["Si", 0.1807, 0.5418, 0.8847], ["O", 0.2582, 0.0791, 0.9527], ["O", 0.0088, 0.714, 0.8706], ["Si", 0.2224, 0.954, 0.8233], ["O", 0.3, 0.2742, 0.5402], ["O", 0.501, 0.3336, 0.8299], ["Si", 0.5872, 0.3379, 0.7981], ["O", 0.0707, 0.8335, 0.6426], ["O", 0.9341, 0.6633, 0.6526], ["O", 0.1131, 0.9471, 0.5799], ["O", 0.2846, 0.7281, 0.5145], ["O", 0.6479, 0.6731, 0.7564], ["O", 0.3842, 0.3887, 0.4859], ["O", 0.8069, 0.4526, 0.8452], ["O", 0.7706, 0.9496, 0.7253], ["Si", 0.5991, 0.264, 0.9376], ["Si", 0.7635, 0.8254, 0.7239], ["O", 0.4734, 0.5313, 0.9309], ["O", 0.1096, 0.1444, 0.9935], ["Si", 0.1904, 0.7268, 0.9413], ["Si", 0.6631, 0.6085, 0.5961], ["O", 0.9774, 0.8961, 0.8936], ["O", 0.2639, 0.9634, 0.5308], ["Si", 0.031, 0.3817, 0.536], ["O", 0.9312, 0.3329, 0.5552], ["O", 0.232, 0.5271, 0.6119], ["O", 0.7888, 0.9613, 0.8638], ["O", 0.8421, 0.7871, 0.7578], ["O", 0.6043, 0.5659, 0.9867], ["O", 0.5669, 0.908, 0.5948], ["Si", 0.3645, 0.3762, 0.5314], ["Si", 0.5334, 0.9931, 0.8019], ["O", 0.625, 0.869, 0.8867], ["Si", 0.7555, 0.4975, 0.8076], ["O", 0.3601, 0.5657, 0.7391], ["O", 0.5143, 0.7907, 0.9457], ["O", 0.9586, 0.0502, 0.8504], ["O", 0.8272, 0.1667, 0.5699], ["O", 0.7806, 0.2803, 0.5086], ["O", 0.6444, 0.4472, 0.8008], ["Si", 0.82, 0.1677, 0.9346], ["Si", 0.3985, 0.8468, 0.9403], ["O", 0.002, 0.3821, 0.7642], ["O", 0.0008, 0.4646, 0.5053], ["O", 0.5205, 0.2023, 0.963], ["O", 0.8039, 0.1158, 0.8166], ["O", 0.7437, 0.6205, 0.6302], ["O", 0.4524, 0.7982, 0.637], ["O", 0.6974, 0.74, 0.9395], ["O", 0.296, 0.3739, 0.7405], ["Si", 0.7756, 0.6888, 0.5327], ["O", 0.2337, 0.4094, 0.9615], ["O", 0.6271, 0.0556, 0.6907], ["O", 0.6933, 0.8134, 0.8186], ["O", 0.1746, 0.3697, 0.7996], ["O", 0.4752, 0.385, 0.5522], ["Si", 0.8211, 0.2796, 0.5505], ["O", 0.4025, 0.4204, 0.6174], ["O", 0.4674, 0.6566, 0.5006], ["O", 0.5281, 0.0905, 0.6285], ["O", 0.5367, 0.6745, 0.6888], ["O", 0.1439, 0.4284, 0.8969], ["Si", 0.4086, 0.8582, 0.8588], ["O", 0.2251, 0.1749, 0.483], ["O", 0.7983, 0.5481, 0.692], ["O", 0.4563, 0.0884, 0.801], ["O", 0.1633, 0.673, 0.982], ["O", 0.8116, 0.9461, 0.4578], ["Si", 0.3476, 0.6888, 0.7341], ["Si", 0.4111, 0.7497, 0.5207], ["O", 0.8405, 0.4356, 0.9702], ["O", 0.9723, 0.6702, 0.8014], ["O", 0.1581, 0.6059, 0.5498], ["Si", 0.116, 0.8366, 0.5993], ["O", 0.631, 0.9253, 0.4919], ["O", 0.861, 0.3704, 0.7099], ["Si", 0.9474, 0.784, 0.7825], ["O", 0.1755, 0.212, 0.753], ["O", 0.9496, 0.8889, 0.9685], ["O", 0.2624, 0.0718, 0.8217], ["Si", 0.8403, 0.0739, 0.8561], ["O", 0.5683, 0.2546, 0.8938], ["Si", 0.5133, 0.7977, 0.5974], ["O", 0.2936, 0.8825, 0.8484], ["Si", 0.5649, 0.7281, 0.7287], ["Si", 0.9126, 0.437, 0.8674], ["Si", 0.9359, 0.6544, 0.9002], ["O", 0.0337, 0.3925, 0.9555], ["O", 0.4246, 0.8676, 0.5066], ["O", 0.8249, 0.1548, 0.8896], ["Si", 0.7565, 0.0698, 0.5616], ["O", 0.0704, 0.9949, 0.5081], ["O", 0.8707, 0.823, 0.6179], ["O", 0.7167, 0.1294, 0.7499], ["O", 0.4181, 0.9068, 0.9011], ["O", 0.9056, 0.2457, 0.9559], ["O", 0.3098, 0.7587, 0.9364], ["O", 0.2174, 0.9075, 0.7815], ["Si", 0.5398, 0.0281, 0.5887], ["O", 0.7449, 0.6185, 0.8146], ["O", 0.4533, 0.7442, 0.7485], ["O", 0.1581, 0.6389, 0.912], ["Si", 0.469, 0.2837, 0.8693], ["O", 0.754, 0.7929, 0.5572], ["O", 0.7911, 0.9765, 0.5877], ["O", 0.333, 0.2441, 0.7949], ["O", 0.6657, 0.2476, 0.8073], ["Si", 0.4129, 0.4925, 0.893], ["O", 0.1169, 0.9478, 0.8447], ["O", 0.0427, 0.2217, 0.8062], ["Si", 0.5976, 0.1451, 0.6612], ["Si", 0.8819, 0.3749, 0.7541], ["Si", 0.4356, 0.7001, 0.6628], ["Si", 0.6278, 0.8415, 0.9309], ["Si", 0.1441, 0.3629, 0.9358], ["Si", 0.0878, 0.1475, 0.7744], ["Si", 0.3611, 0.1465, 0.8199], ["O", 0.9291, 0.8739, 0.5473], ["Si", 0.757, 0.1894, 0.7861], ["O", 0.4799, 0.5385, 0.8591], ["O", 0.474, 0.8978, 0.8226], ["Si", 0.9695, 0.7825, 0.52], ["O", 0.6155, 0.6737, 0.8787], ["O", 0.1658, 0.1264, 0.5526], ["O", 0.6651, 0.9325, 0.956], ["O", 0.7271, 0.5975, 0.5576], ["O", 0.7849, 0.043, 0.5187], ["Si", 0.7083, 0.6536, 0.9067], ["O", 0.103, 0.2941, 0.518], ["O", 0.6278, 0.0046, 0.8305], ["Si", 0.1501, 0.007, 0.5413]]}, "structure_after_r2scan": {"lattice_angstrom": [[13.113, 0.0, 0.0], [0.0, 13.113, 0.0], [0.0, 0.0, 35.795]], "sites_fractional": [["In", 0.9743, 0.9811, 0.4652], ["In", 0.2983, 0.2719, 0.4508], ["In", 0.0485, 0.5479, 0.4625], ["In", 0.1906, 0.7122, 0.455], ["In", 0.5162, 0.007, 0.4576], ["In", 0.7397, 0.2467, 0.4568], ["In", 0.4623, 0.5326, 0.4665], ["In", 0.7854, 0.7897, 0.4537], ["Sb", 0.1351, 0.3843, 0.4147], ["Sb", 0.3954, 0.1277, 0.4047], ["Sb", 0.1208, 0.8864, 0.4149], ["Sb", 0.3601, 0.6382, 0.41], ["Sb", 0.6168, 0.3976, 0.421], ["Sb", 0.8913, 0.1384, 0.4148], ["Sb", 0.6304, 0.872, 0.4037], ["Sb", 0.8866, 0.6266, 0.4125], ["In", 0.0113, 0.2597, 0.3678], ["In", 0.2505, 0.0001, 0.3676], ["In", 0.0053, 0.756, 0.3672], ["In", 0.2505, 0.4998, 0.3655], ["In", 0.5175, 0.2674, 0.3666], ["In", 0.7618, 0.0142, 0.3683], ["In", 0.4977, 0.7486, 0.3648], ["In", 0.7518, 0.5035, 0.3698], ["Sb", 0.125, 0.125, 0.3205], ["Sb", 0.375, 0.375, 0.3205], ["Sb", 0.125, 0.625, 0.3205], ["Sb", 0.375, 0.875, 0.3205], ["Sb", 0.625, 0.125, 0.3205], ["Sb", 0.875, 0.375, 0.3205], ["Sb", 0.625, 0.625, 0.3205], ["Sb", 0.875, 0.875, 0.3205], ["In", 0.0, 0.0, 0.2747], ["In", 0.25, 0.25, 0.2747], ["In", 0.0, 0.5, 0.2747], ["In", 0.25, 0.75, 0.2747], ["In", 0.5, 0.0, 0.2747], ["In", 0.75, 0.25, 0.2747], ["In", 0.5, 0.5, 0.2747], ["In", 0.75, 0.75, 0.2747], ["Sb", 0.125, 0.375, 0.229], ["Sb", 0.375, 0.125, 0.229], ["Sb", 0.125, 0.875, 0.229], ["Sb", 0.375, 0.625, 0.229], ["Sb", 0.625, 0.375, 0.229], ["Sb", 0.875, 0.125, 0.229], ["Sb", 0.625, 0.875, 0.229], ["Sb", 0.875, 0.625, 0.229], ["In", 0.0, 0.25, 0.1832], ["In", 0.25, 0.0, 0.1832], ["In", 0.0, 0.75, 0.1832], ["In", 0.25, 0.5, 0.1832], ["In", 0.5, 0.25, 0.1832], ["In", 0.75, 0.0, 0.1832], ["In", 0.5, 0.75, 0.1832], ["In", 0.75, 0.5, 0.1832], ["Sb", 0.125, 0.125, 0.1374], ["Sb", 0.375, 0.375, 0.1374], ["Sb", 0.125, 0.625, 0.1374], ["Sb", 0.375, 0.875, 0.1374], ["Sb", 0.625, 0.125, 0.1374], ["Sb", 0.875, 0.375, 0.1374], ["Sb", 0.625, 0.625, 0.1374], ["Sb", 0.875, 0.875, 0.1374], ["In", 0.0051, 0.9954, 0.09], ["In", 0.24, 0.259, 0.0927], ["In", 0.9939, 0.5054, 0.0928], ["In", 0.2481, 0.753, 0.0889], ["In", 0.5103, 0.9892, 0.091], ["In", 0.7574, 0.24, 0.0936], ["In", 0.4958, 0.5021, 0.0918], ["In", 0.7498, 0.7508, 0.0925], ["Sb", 0.1057, 0.3759, 0.0468], ["Sb", 0.3599, 0.1107, 0.0542], ["Sb", 0.1232, 0.8708, 0.041], ["Sb", 0.3674, 0.6157, 0.0421], ["Sb", 0.6273, 0.3681, 0.052], ["Sb", 0.8527, 0.0949, 0.0469], ["Sb", 0.6399, 0.8656, 0.0403], ["Sb", 0.8758, 0.6322, 0.0447], ["In", 0.9864, 0.2213, 0.0097], ["In", 0.2673, 0.9909, 0.9988], ["In", 0.9991, 0.7374, 0.9909], ["In", 0.2116, 0.5144, 0.9994], ["In", 0.4946, 0.2318, 0.0178], ["In", 0.7916, 0.9451, 0.9848], ["In", 0.529, 0.7082, 0.0015], ["In", 0.7468, 0.496, 0.0075], ["O", 0.8165, 0.4648, 0.772], ["O", 0.3999, 0.3637, 0.8917], ["Si", 0.7621, 0.4323, 0.6891], ["O", 0.139, 0.7442, 0.8167], ["Si", 0.9898, 0.9334, 0.8505], ["Si", 0.3482, 0.4608, 0.7164], ["O", 0.8805, 0.3506, 0.8997], ["O", 0.9864, 0.3871, 0.8377], ["O", 0.9403, 0.8633, 0.8173], ["O", 0.7362, 0.3373, 0.5797], ["O", 0.2867, 0.4753, 0.5451], ["O", 0.674, 0.5306, 0.921], ["O", 0.4131, 0.0681, 0.4938], ["Si", 0.1419, 0.1193, 0.9488], ["O", 0.661, 0.1055, 0.4618], ["Si", 0.0463, 0.3418, 0.8028], ["O", 0.5912, 0.7162, 0.6002], ["O", 0.2138, 0.7865, 0.5837], ["O", 0.5746, 0.9845, 0.76], ["O", 0.1139, 0.8238, 0.9396], ["O", 0.8979, 0.6879, 0.5308], ["O", 0.6268, 0.0899, 0.567], ["Si", 0.8314, 0.8738, 0.5798], ["Si", 0.9051, 0.355, 0.9438], ["O", 0.4179, 0.7312, 0.8621], ["O", 0.9487, 0.5268, 0.8894], ["O", 0.6303, 0.8289, 0.7219], ["O", 0.8324, 0.0487, 0.9471], ["Si", 0.1938, 0.2209, 0.5252], ["O", 0.6569, 0.4019, 0.7103], ["Si", 0.1558, 0.7936, 0.7752], ["O", 0.7851, 0.7565, 0.6891], ["O", 0.8424, 0.2628, 0.7701], ["O", 0.238, 0.7231, 0.7541], ["O", 0.7015, 0.2115, 0.9448], ["Si", 0.5764, 0.496, 0.9464], ["O", 0.578, 0.5201, 0.5985], ["O", 0.1399, 0.2297, 0.926], ["Si", 0.505, 0.6483, 0.8528], ["O", 0.0431, 0.0407, 0.7617], ["O", 0.9401, 0.8209, 0.4789], ["Si", 0.0215, 0.912, 0.933], ["O", 0.1181, 0.5637, 0.8435], ["O", 0.587, 0.3746, 0.9512], ["Si", 0.5505, 0.3396, 0.7142], ["O", 0.5424, 0.2393, 0.6876], ["Si", 0.0536, 0.6668, 0.8328], ["Si", 0.1896, 0.5105, 0.5701], ["Si", 0.1854, 0.7297, 0.5446], ["Si", 0.6632, 0.0278, 0.7311], ["Si", 0.6896, 0.3139, 0.6203], ["O", 0.3768, 0.8948, 0.9774], ["O", 0.5396, 0.6658, 0.8109], ["O", 0.0649, 0.0278, 0.9332], ["Si", 0.5047, 0.4213, 0.5954], ["Si", 0.239, 0.3021, 0.7709], ["O", 0.3323, 0.7236, 0.6908], ["O", 0.8077, 0.6605, 0.8874], ["O", 0.4312, 0.771, 0.5645], ["Si", 0.7165, 0.0085, 0.4833], ["O", 0.0902, 0.7801, 0.5218], ["Si", 0.3266, 0.5121, 0.6366], ["O", 0.4298, 0.0245, 0.5647], ["O", 0.9431, 0.6689, 0.943], ["Si", 0.8094, 0.6518, 0.6665], ["O", 0.0934, 0.436, 0.5706], ["O", 0.459, 0.418, 0.7048], ["Si", 0.6753, 0.9016, 0.8485], ["Si", 0.3785, 0.9876, 0.525], ["O", 0.3989, 0.6114, 0.6366], ["O", 0.2929, 0.5314, 0.8848], ["O", 0.7477, 0.3961, 0.6466], ["Si", 0.6541, 0.696, 0.7992], ["Si", 0.969, 0.7667, 0.6305], ["O", 0.0261, 0.7495, 0.5901], ["O", 0.288, 0.4806, 0.6777], ["O", 0.7226, 0.7019, 0.4942], ["O", 0.6911, 0.2015, 0.6406], ["O", 0.5379, 0.3118, 0.7581], ["O", 0.5676, 0.3313, 0.6152], ["O", 0.3841, 0.1823, 0.8602], ["O", 0.0427, 0.8005, 0.7565], ["Si", 0.1703, 0.5341, 0.8835], ["O", 0.2536, 0.0703, 0.9503], ["O", 0.9983, 0.7061, 0.8704], ["Si", 0.2143, 0.9519, 0.8228], ["O", 0.2982, 0.2784, 0.5406], ["O", 0.4981, 0.3233, 0.8302], ["Si", 0.5845, 0.3355, 0.7989], ["O", 0.0687, 0.8378, 0.6443], ["O", 0.9295, 0.6689, 0.6537], ["O", 0.1094, 0.9526, 0.5817], ["O", 0.2806, 0.7364, 0.515], ["O", 0.6407, 0.6714, 0.7545], ["O", 0.3791, 0.3942, 0.4865], ["O", 0.7985, 0.4519, 0.8453], ["O", 0.7633, 0.9534, 0.7259], ["Si", 0.5879, 0.2542, 0.938], ["Si", 0.7571, 0.8293, 0.7242], ["O", 0.4632, 0.5237, 0.9301], ["O", 0.1074, 0.1413, 0.9916], ["Si", 0.1826, 0.7185, 0.9403], ["Si", 0.6577, 0.6145, 0.5972], ["O", 0.9722, 0.8896, 0.8927], ["O", 0.2575, 0.9691, 0.5316], ["Si", 0.0257, 0.3863, 0.5369], ["O", 0.9273, 0.3351, 0.556], ["O", 0.2256, 0.5319, 0.6123], ["O", 0.7804, 0.9542, 0.8615], ["O", 0.8348, 0.7897, 0.758], ["O", 0.5956, 0.5577, 0.9857], ["O", 0.5631, 0.9139, 0.5955], ["Si", 0.3594, 0.3824, 0.532], ["Si", 0.5243, 0.991, 0.8014], ["O", 0.618, 0.8611, 0.886], ["Si", 0.7474, 0.4948, 0.8074], ["O", 0.3574, 0.5681, 0.7387], ["O", 0.5057, 0.7806, 0.9441], ["O", 0.9478, 0.0486, 0.852], ["O", 0.8214, 0.1706, 0.5702], ["O", 0.7763, 0.2853, 0.5094], ["O", 0.634, 0.4484, 0.802], ["Si", 0.8062, 0.1573, 0.9317], ["Si", 0.3905, 0.8375, 0.9388], ["O", 0.9969, 0.3817, 0.7637], ["O", 0.9935, 0.4658, 0.5051], ["O", 0.5087, 0.1952, 0.9642], ["O", 0.7972, 0.105, 0.813], ["O", 0.7394, 0.6274, 0.6307], ["O", 0.444, 0.8051, 0.6368], ["O", 0.6884, 0.73, 0.9383], ["O", 0.2876, 0.3779, 0.741], ["Si", 0.7721, 0.6952, 0.5347], ["O", 0.2245, 0.4011, 0.9598], ["O", 0.62, 0.0565, 0.69], ["O", 0.6808, 0.8094, 0.817], ["O", 0.1675, 0.3657, 0.8002], ["O", 0.4703, 0.3949, 0.5523], ["Si", 0.8166, 0.2838, 0.5513], ["O", 0.3975, 0.4264, 0.6177], ["O", 0.4625, 0.6656, 0.4999], ["O", 0.5212, 0.0963, 0.6288], ["O", 0.5291, 0.6801, 0.6878], ["O", 0.1331, 0.4206, 0.8956], ["Si", 0.3986, 0.8529, 0.8572], ["O", 0.219, 0.1778, 0.4844], ["O", 0.7922, 0.5522, 0.6924], ["O", 0.4509, 0.0889, 0.8004], ["O", 0.1571, 0.6651, 0.981], ["O", 0.8059, 0.9541, 0.4581], ["Si", 0.3423, 0.6908, 0.7344], ["Si", 0.4072, 0.7585, 0.5205], ["O", 0.8341, 0.4225, 0.9694], ["O", 0.9628, 0.6683, 0.8009], ["O", 0.1544, 0.6136, 0.5498], ["Si", 0.112, 0.8417, 0.6008], ["O", 0.6238, 0.9321, 0.491], ["O", 0.8565, 0.3729, 0.7089], ["Si", 0.9404, 0.7829, 0.7823], ["O", 0.1681, 0.2135, 0.7511], ["O", 0.943, 0.8821, 0.9678], ["O", 0.2566, 0.0681, 0.8197], ["Si", 0.8279, 0.0685, 0.8541], ["O", 0.5572, 0.2422, 0.8945], ["Si", 0.508, 0.8043, 0.5979], ["O", 0.2828, 0.8785, 0.8484], ["Si", 0.5583, 0.7305, 0.728], ["Si", 0.9038, 0.4308, 0.8669], ["Si", 0.9267, 0.6458, 0.9001], ["O", 0.0248, 0.3744, 0.9544], ["O", 0.4185, 0.8767, 0.5059], ["O", 0.8032, 0.1518, 0.8862], ["Si", 0.7494, 0.0746, 0.5623], ["O", 0.0632, 0.0044, 0.5107], ["O", 0.8689, 0.8331, 0.6204], ["O", 0.7032, 0.1339, 0.7489], ["O", 0.4111, 0.8986, 0.8998], ["O", 0.8938, 0.2315, 0.9531], ["O", 0.3017, 0.7499, 0.9343], ["O", 0.2083, 0.9038, 0.7813], ["Si", 0.5338, 0.0334, 0.5893], ["O", 0.7399, 0.6167, 0.8124], ["O", 0.4478, 0.7472, 0.7484], ["O", 0.1489, 0.6298, 0.9115], ["Si", 0.4608, 0.2757, 0.8693], ["O", 0.7511, 0.7974, 0.5602], ["O", 0.7833, 0.9827, 0.5891], ["O", 0.326, 0.2419, 0.7933], ["O", 0.672, 0.2533, 0.8078], ["Si", 0.4033, 0.4859, 0.8919], ["O", 0.1085, 0.9525, 0.8439], ["O", 0.036, 0.2172, 0.8044], ["Si", 0.5922, 0.1488, 0.6614], ["Si", 0.8775, 0.371, 0.7531], ["Si", 0.427, 0.7066, 0.6626], ["Si", 0.6192, 0.832, 0.9301], ["Si", 0.1363, 0.3529, 0.9339], ["Si", 0.0802, 0.1463, 0.7714], ["Si", 0.3533, 0.1444, 0.8186], ["O", 0.924, 0.8813, 0.5494], ["Si", 0.754, 0.1875, 0.7847], ["O", 0.4696, 0.5321, 0.858], ["O", 0.4617, 0.8958, 0.8209], ["Si", 0.9649, 0.7904, 0.5221], ["O", 0.6065, 0.6658, 0.8771], ["O", 0.1634, 0.1327, 0.5547], ["O", 0.6542, 0.9212, 0.9564], ["O", 0.7218, 0.6029, 0.5586], ["O", 0.7774, 0.0459, 0.5196], ["Si", 0.6982, 0.644, 0.9055], ["O", 0.1011, 0.3005, 0.5196], ["O", 0.6163, 0.9998, 0.8311], ["Si", 0.145, 0.0137, 0.5433]]}, "definitions": "The barrier for holes is the channel's valence edge less the insulator's, and that for electrons is the insulator's conduction edge less the channel's. By our own rule, the glass's valence edge passes over one filled level for every 20 anions, which in oxides usually puts it 0.2 to 0.7 eV under the highest, and with nitrogen can put it further. Its conduction edge passes over up to as many empty levels that are spread over fewer than ten atoms.", "notes_on_the_results": {"caveats": ["The channel has next to no gap in this calculation, and any that the real one has would lower the barrier for electrons."]}, "run_times": ["r²SCAN and HSE06 on the channel's crystal in our DFT code (8 atoms): 59 s on 16 vCPUs (AMD EPYC).", "melt, quench and vibrations of the glass with PET-MAD, 6 runs (117 atoms): 2,438 to 2,602 s each on 4 vCPUs (AMD EPYC).", "r²SCAN relaxation of the glass in our DFT code, 6 runs (117 atoms): 114 to 294 s each on 16 vCPUs (AMD EPYC, Intel Xeon).", "levels of the glass in our DFT code, once with HSE06 and twice with dielectric-dependent PBE0, 6 runs (117 atoms): 205 to 374 s each on 16 vCPUs (AMD EPYC, Intel Xeon).", "melt and quench of the insulator on the channel with PET-MAD, 10 runs (301 atoms): 887 to 1,749 s each on 16 vCPUs (AMD EPYC, Intel Xeon).", "r²SCAN relaxation of the stack in our DFT code, 10 runs (301 atoms): 329 to 1,142 s each on 16 vCPUs (AMD EPYC, Intel Xeon)."]}